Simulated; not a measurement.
{"formula": "GdCuAl3", "space_group": "I4mm", "property": "magnetic moments under pressure", "method": {"name": "r²SCAN, from cells of slightly less and more volume with the shape and atoms relaxed, at 0 K", "program": "dft", "known_error": "In our tests of r²SCAN on three strongly magnetic metals, the net moment's fall with pressure was within 12% of the measured one in two of them, but three times too small in YFe₂, and in 29 crystals whose d ln m/d ln V was 1 or more, another meta-GGA found no magnetic order in half, and typically differed by a factor of two in the rest."}, "notes": ["The remaining notes are on the crystal's structure and ground state.", "r²SCAN can choose the wrong magnetic order in a metal."], "caution": "The crystal's structure or ground state is in some doubt; see the notes after the results.", "values": {"log_moment_slope_with_log_volume": 0.04, "hydrostatic_bulk_modulus_GPa": 92.3}, "structure": {"cell": {"a": 4.148, "c": 10.612}, "sites": [["Gd", "2a", 0, 0, 0], ["Cu", "2a", 0, 0, 0.3716], ["Al", "2a", 0, 0, 0.5925], ["Al", "4b", 0, 0.5, 0.2517]], "relaxed_in": "r²SCAN", "starting_structure": "a calculated one from the Materials Project"}, "ground_state": {"method": "r²SCAN", "program": "dft", "energy_above_hull_meV_per_atom": 0, "magnetic_order": "antiferromagnetic", "kind_of_order_is_decided_in_this_method": false}, "notes_on_the_results": {"notes": ["With 2% less and more volume (steps of 0.02 in ln V), and the shape and atoms relaxed, in the same magnetic order, the pressure changes by +1.92 and −1.77 GPa, which is a bulk modulus of 92.3 GPa. Each 1% of volume changes a by 0.33% and c by 0.33%.", "The integral of the spin density's size, which is 1.49 μB per atom, changes by −0.08% when squeezed and by +0.09% when stretched, so d ln m/d ln V is 0.04.", "The remaining notes are on the crystal's structure and ground state.", "The magnetic order is undecided, since the lowest states are too close to rank with confidence."]}, "run_times": {"this_property": ["r²SCAN relaxation in a fixed cell, 9 runs (10 atoms, 480 k-points, spin-polarised): from 26 s (1 step) to 54 s (3 steps) on 16 vCPUs (AMD EPYC), summing to 5.7 min."]}}